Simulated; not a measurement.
{"formula": "Si3N4", "space_group": "Fd-3m", "property": "the band gap in LAK, TASK, mTASK or HLE17, semilocal stand-ins for a hybrid", "method": {"name": "a meta-GGA made for gaps, starting from the crystal as relaxed in r²SCAN", "program": "VASP 6.6.1", "settings": {"functional": "LAK"}, "run_in": "LAK", "in_general": "Each meta-GGA is self-consistent on the ground state's structure and magnetic order, without spin–orbit coupling. In our tests against measured gaps, mean errors for s–p semiconductors and wide-gap insulators were: TASK +0.1 and −0.5 eV, mTASK +0.4 and +0.5, LAK −0.2 and −2.4, HLE17 −0.3 and −1.7, and r²SCAN −0.6 and −2.5. All were low for oxides with empty d shells, and TASK averaged −0.7 in oxides and fluorides. VASP gives the levels, and our own scripts find the band edges. Any check in GPAW calls Libxc through a wrapper of our own for LAK and HLE17, and makes some of its PAW files afresh."}, "values": {"band_gap_in_LAK_in_eV": 4.43, "excess_of_the_least_direct_gap_over_the_band_gap_in_LAK_in_eV": 0.02}, "structure": {"origin_choice": 2, "cell": {"a": 7.73}, "sites": [["Si", "8a", 0.125, 0.125, 0.125], ["Si", "16d", 0.5, 0.5, 0.5], ["N", "32e", 0.2574, 0.2574, 0.2574]], "relaxed_in": "r²SCAN", "starting_structure": "a calculated one from the Open Quantum Materials Database"}, "notes_on_the_results": {"notes": ["Band gap in LAK, by VASP, on the structure that r²SCAN gave: 4.43 eV, indirect, from a point near k = (0.28, 0.28, 0) to Γ. The least direct gap is 4.46 eV, at Γ. Here k is in the reciprocal axes of the conventional cell.", "Band gap in r²SCAN itself, by our DFT code in the ground state: 4.03 eV, indirect, from a point near k = (0.29, 0.29, 0) to Γ."]}, "run_times": {"this_calculation": ["VASP, LAK ground state and band-edge search (14 atoms, 5×5×5 k-mesh): 86 s on 16 vCPUs (AMD EPYC)."]}}